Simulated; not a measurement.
{"formula": "RaNiOsO6", "space_group": "P312", "property": "band gap", "method": {"name": "HSE06, without phonons or spin–orbit coupling, but for the values that name the coupling", "program": "dft", "known_error": "In our tests on 44 magnetic insulators of 3d metals, HSE06 missed the measured gap, mostly an edge of absorption, by 0.7 eV on average, and was usually too wide."}, "notes": ["Whether the gap is direct is judged in the zone of the magnetic cell, which is twice as large as the crystal's primitive cell and folds its bands.", "HSE06 can hold up moments and open a false gap in a compound that is really a metal, as many with one d electron or a mixed valence are.", "That is with the moments along c, and is only an estimate, since a magnet's band edges may be other states in the two methods.", "The remaining notes are on the crystal's structure and ground state.", "Nearly all the compounds of Ra from which the hull is built are copies of like elements' compounds, so a missing competing phase is likelier than usual.", "r²SCAN+U can choose the wrong magnetic order, or give one to a crystal that really has none."], "values": {"band_gap_eV": 1.38, "gap_type": "direct", "least_direct_gap_eV": 1.38, "band_gap_with_spin_orbit_eV": 1.33, "sizes_of_the_largest_moments_within_atomic_spheres_μB": {"Ni": 1.68}}, "structure": {"cell": {"a": 5.269, "c": 5.724}, "sites": [["Ra", "1a", 0, 0, 0], ["Ni", "1d", "1/3", "2/3", 0.5], ["Os", "1f", "2/3", "1/3", 0.5], ["O", "6l", 0.4086, 0.0244, 0.6871]], "relaxed_in": "r²SCAN+U (U = 2.4 eV on Ni)", "starting_structure": "a guess, made by putting other elements into another crystal's structure, with its cell estimated from like compounds, by learned potentials and a fit to DFT's volumes"}, "ground_state": {"method": "r²SCAN+U", "program": "dft", "energy_above_hull_meV_per_atom": 23, "band_gap_eV": 0.55, "band_gap_with_spin_orbit_eV": 0.5, "magnetic_order": "antiferromagnetic"}, "notes_on_the_results": {"notes": ["The gap with spin–orbit coupling is HSE06's, less the 0.05 eV that the coupling takes from the gap in r²SCAN+U on this structure."]}, "run_times": {"this_property": ["HSE06 single point with band energies (18 atoms, 24 k-points, bands at 5 k-points, spin-polarised): 2.5 min on 32 vCPUs (Intel Xeon)."]}}